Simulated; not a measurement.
{"property": "migration barrier of a dopant or an impurity", "host": "GeO2", "host_structure": "α-quartz", "guest": "Co", "defect": "interstitial Co", "charge": 2, "unpaired_electrons": 3, "choice_of_charge": "A rough first look in r²SCAN tried the charges +3, +2, +1 and 0. This one was taken as the lowest of those over part of the gap. It needn't be the stable one at a given Fermi level.", "definition": "The highest point of the lowest path that was found on which the guest can travel without end in at least one direction, counted from the defect's lowest form (a form is a relaxed local minimum), at a fixed charge and spin. As for diffusion in equilibrium, the path needn't pass through that form, though a guest that starts there has to get out of it first. The guest may take a host atom's site while that atom stays beside it (within 3.3 Å for the lowest form, unless the path has a lower one, and about 4.7 Å on the way, or 0.3 Å more in the larger cell). It leaves out the energy to form the defect, and any trapping at others.", "method": "Plane-wave PAW DFT in our DFT code, on the host's r²SCAN lattice, with the supercell fixed and all atoms free. Forms were relaxed from many starts and joined by climbing-image elastic bands, in r²SCAN at 420 eV, in 72 sites with one mean-value k-point. The search then went on from its low forms and hops in 243 sites with the Γ point. In all it took 91 relaxations and 41 bands in r²SCAN. r²SCAN's barrier is from single points on the deciding structures, at 520 eV with one mean-value k-point. HSE06's adds to each of those the change from r²SCAN to HSE06 in the 72-site cell, where both relaxed the forms and the bands. HSE06 had no search of its own. The number of unpaired electrons was held, and a path on which it changes could be lower. A charged cell has a uniform background, and no correction, which would nearly cancel in a barrier. There is no zero-point, thermal, spin–orbit or added dispersion term.", "known_errors": "Against measured barriers of interstitials, r²SCAN missed 13 in covalent semiconductors, mostly silicon, by 0.11 eV on average (at worst 0.75 too low); 5 of H, Li and He in TiO₂, SnO₂ and In₂O₃ by 0.42 eV on average (at worst 1.15 too low); and 10 loosely measured ones, most in nitrides, by 0.43 eV on average (at worst 1.15 too low). HSE06 did about as well. None was of a halogen or in HfO₂, ZrO₂ or Al₂O₃, and a measured barrier can include trapping or be along a harder direction. The search can miss a lower form or path. A second one, with other random starts and twice the effort, moved 3 of 97 barriers by over 0.1 eV. VASP, on the same structures, came within 0.02 eV of 18 r²SCAN barriers of closed-shell defects in hosts with a gap, on average, and 0.11 at worst.", "migration_barrier_eV": {"r2SCAN": 0.24, "HSE06": 0.23}, "r2SCAN_barrier_is_for_travel": "along [0 0 1]", "directions": {"about": "These are r²SCAN's as relaxed, and those by extent count from form A. Directions and planes are in the conventional cell, and stand for their equivalents, which together may span more dimensions than one path does. All but the lowest had a lighter search, and so are upper bounds.", "r2SCAN_barriers_by_extent_of_travel_eV": {"along [0 0 1]": 0.24, "in all three dimensions": 1.59}}, "path": {"about": "Structures and energies here are r²SCAN's as relaxed, before the final single points, and energies count from form A. A letter stands for all of a form's copies by symmetry, and a hop may be taken either way. Up to five of the lowest forms are listed, with those on the path. Other atoms than those named may lie well off their sites.", "forms": {"A": {"r2SCAN_energy_eV": 0.0, "is": "Co between the sites. Nearest to the guest are 4 O at 1.97 to 1.99 Å."}, "B": {"r2SCAN_energy_eV": 0.09, "is": "Co between the sites. Nearest to the guest are 6 O at 2.04 to 2.28 Å."}}, "hops": [{"hop": 1, "between": ["A", "A"], "largest_moves": "Co by 1.9 Å", "r2SCAN_energies_along_it_eV": [0.0, 0.14, 0.24, 0.2, 0.06, 0.0], "is_the_highest": true, "its_moments_or_occupations_change_on_the_way": true}], "a_sequence_of_hops_that_repeats": [1], "at_the_highest_saddle": "Nearest to the guest are 2 O at 1.96 Å, 2 O at 2.23 Å and 2 O at 2.44 Å."}, "r2SCAN_as_relaxed_by_sites_in_the_supercell_eV": {"72": 0.25, "243": 0.24, "72, for the larger cell's form and saddle": 0.25}, "structures": {"about": "The cells are the host's r²SCAN ones. The atoms are those within 4.5 Å of the guest, in Å from it, as r²SCAN relaxed them. The saddle needn't lie beside the lowest form.", "space_group": "P3_121 (152)", "conventional_cell_ang": [[4.986, 0.0, 0.0], [-2.493, 4.318, 0.0], [0.0, 0.0, 5.677]], "supercell_ang": [[-7.48, 12.955, 0.0], [-7.48, -12.955, 0.0], [0.0, 8.637, 17.032]], "lowest_form": ["Co 0.00 0.00 0.00", "O 1.49 1.17 -0.55", "O 1.49 -1.16 0.57", "O -1.52 -0.49 -1.19", "O -1.51 0.49 1.20", "Ge 2.76 0.01 0.01", "Ge -2.80 0.01 0.01", "O 0.63 -1.70 -2.37", "Ge -1.02 -2.07 -1.94", "O 0.64 1.73 2.40", "Ge -1.01 2.07 1.96", "O -1.11 -3.03 -0.49", "O -1.13 3.05 0.52", "Ge 1.55 2.38 -1.92", "Ge 1.55 -2.36 1.94", "O 0.64 1.64 -3.19", "O 0.63 -1.62 3.21", "O 3.59 -0.42 -1.42", "O 3.59 0.43 1.44", "O -1.81 2.53 -2.33", "O -1.82 -2.53 2.37", "O -3.73 1.31 -0.57", "O -3.74 -1.29 0.60", "O 0.94 -3.86 1.34", "O 0.94 3.87 -1.31", "Ge -1.00 1.93 -3.77", "Ge -0.08 -4.36 0.00", "Ge -0.08 4.37 0.03", "Ge -1.00 -1.92 3.80"], "highest_saddle": ["Co 0.00 0.00 0.00", "O -1.81 0.62 0.43", "O 1.44 -1.26 -0.43", "O 1.31 1.15 -1.40", "O 0.34 1.71 1.40", "O -1.42 -0.38 -1.94", "O 0.38 -1.43 1.94", "Ge 2.61 -0.02 -1.04", "Ge -1.32 2.25 1.04", "Ge -2.84 0.05 -0.95", "Ge 1.46 -2.43 0.95", "O -1.38 3.18 -0.41", "O 3.45 0.40 0.41", "O -1.18 -2.98 -1.42", "O -1.99 -2.51 1.42", "Ge -1.02 -1.91 -2.79", "Ge -1.15 -1.84 2.79", "O 0.62 -1.68 -3.31", "O -1.77 -0.30 3.32", "Ge 1.37 2.32 -2.78", "Ge 1.32 2.35 2.78", "O -3.81 -1.25 -0.41", "O 0.82 -3.93 0.41", "O 3.46 -0.40 -2.46", "O -2.08 2.79 2.47", "O -3.81 1.32 -1.55", "O 3.05 -2.64 1.55", "Ge -0.20 -4.35 -0.96", "Ge -3.67 -2.35 0.97", "O 0.51 1.65 -4.13", "O 1.18 1.27 4.14"]}, "warnings_in_any_run_including_those_set_aside": {"cutoff_below_recommended": "The cutoff of 420 eV is below the recommended 500 eV.", "changed_orbitals": "An atom's p, d or f electrons moved to other orbitals or atoms between two SCF runs.", "changed_spin": "The magnetic moment of an atom or the cell changed by 0.2 Bohr magnetons between two SCF runs.", "neb_electronic_states": "The barrier may be based on energies from two different electronic states.", "neb_end_point": "The last end point is at least 1.145 eV higher than another geometry on the same side of the energy maximum, so the barrier from this end point is underestimated."}, "run_times": ["a first look at one charge, with several r²SCAN relaxations side by side, in our DFT code (73 atoms): 712 s on 16 vCPUs (AMD EPYC).", "a stretch of the search, which is many r²SCAN relaxations and elastic bands, in our DFT code, 3 runs (73 to 244 atoms): 5,930 to 7,334 s each on 16 vCPUs (AMD EPYC).", "r²SCAN single point, in our DFT code, 4 runs (73 atoms): 21 to 37 s each on 16 vCPUs (AMD EPYC).", "r²SCAN single point, at the higher cutoff and on the finer mesh, in our DFT code, 4 runs (244 atoms): 140 to 264 s each on 16 vCPUs (AMD EPYC).", "relaxations in r²SCAN and then in HSE06, in our DFT code, 2 runs (73 atoms): 195 to 223 s each on 16 vCPUs (AMD EPYC).", "elastic bands in r²SCAN and then in HSE06, with their ends' relaxations, in our DFT code, 2 runs (73 atoms): 1,093 to 1,187 s each on 16 vCPUs (AMD EPYC).", "HSE06 single point, in our DFT code (73 atoms): 143 s on 16 vCPUs (AMD EPYC)."]}